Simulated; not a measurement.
{"film": "amorphous In–Ga–Zn oxide (In:Ga:Zn = 2:1:3)", "defect": "one added H", "method": "Plane-wave PAW DFT in VASP 6.6.1, with the potentials In_d, Ga_d_GW, Zn, O and H, at 450 eV, in a periodic amorphous cell of about 72 metal atoms, made self-consistent at the one k-point (¼, ¼, ¼). Each run begins with a rough one in PBEsol, which in a charged cell gives a BRMIX warning, as it starts from neutral atoms. Every run is a single point at a structure that r²SCAN relaxed in our DFT code, in a cell that a learned potential had quenched. A defect's structure is a minimum from a search about one site. It needn't be the lowest there, nor its charge the stable one. The cell has one defect for about 100 O, and a uniform background cancels any charge. Its O are matched to the perfect film's by the least movement, which also names any vacant site, and a distance from the defect is from the nearest of that site and its H. The O K edge is the absorption of X-rays by one O's 1s electron, in the dipole approximation, as the mean of three polarisations. The cell is made self-consistent, without spin, with a whole 1s electron or half of one taken from that O and from the cell, in the meta-GGA r²SCAN or LAK. With that density held, the empty levels are found at four special k-points. A line's energy is its level, plus the cost in total energy of the whole hole in the same functional, plus one constant for each method, which puts crystalline ZnO's highest peak at 537.6 eV, the median of seven published spectra, which span 1.1 eV. Lines are Gaussians, 1 eV wide at half height, and there are no vibrations or excitations of a second electron. Everything is for 528 to 548 eV. The edge is where the cross-section first reaches 0.25 Mb, the mean energy is weighted by it, and a peak is a maximum that stands out by 3% of the highest. An initial-state shift is the depth of r²SCAN's 1s level with no hole, less the mean in the perfect cell. For that, the levels of the half of the atoms that lie furthest from the defect are aligned with the perfect cell's. The O is the hydroxyl's, or at a vacancy the one within 4 Å whose level the vacancy changes most, up or down. It's compared with the O at the same site of the perfect film. A film's spectrum would be the mean over all its O. The initial-state shifts aren't corrected for the charged defect's periodic images or background. In, Ga and Zn count as bonded to O within 2.65, 2.35 and 2.5 Å, and to H within 2.45, 2.2 and 2.25, and H to O within 1.3.", "film's_making": "The film is modelled by 7 cubic, periodic and stoichiometric cells of 162 atoms, with no surface and no hydrogen of their own. A learned potential cooled each from a melt, at 10 K/ps from 1,900 to 700 K, at no pressure. 3 more of this film's cells were dropped for beginning to crystallise. r²SCAN relaxed the cells to zero pressure, though a cube keeps a shear stress of about 1 GPa, and aged them: it put a vacancy (neutral, and +2) or a proton at each O, or a hydride beside each metal atom, relaxed, undid that and relaxed again, and kept any form that was over 0.04 eV lower with no O–O or metal–metal bond. A wider search can still find lower ones. A sputtered or ALD film isn't made so, and its structure may differ.", "known_errors": "At three sites in r²SCAN with a whole hole, a 3×3×3 mesh in place of the four k-points changed the cross-section by 1% on average, and moved the edge and peaks by at most 0.1 eV, though a faint peak can come or go. No larger cell was tried, and no second code has repeated a spectrum.", "lab_check": "Six measured peaks of crystalline β-Ga₂O₃, In₂O₃ and Mg(OH)₂ were compared with our nearest ones. On the scale that we had fixed beforehand, from the highest peaks of ZnO and MgO, r²SCAN's with a whole hole were 1.0 eV off on average, or 30% of the peaks' spacing, which misses our bar of 15%. That matched different peaks of MgO, so after seeing the spectra we set the scale here on ZnO alone. On it the miss is 0.5 eV (15%) with a whole hole in either functional, which is no fresh test. Half a hole does as well on the oxides, but gives no separate first peak in the hydroxide. The heights weren't checked, and we found no measured spectrum of a film like these or of a defect.", "series": "O K edges: added H atoms in amorphous In–Ga–Zn oxide (In:Ga:Zn = 2:1:3)", "cell": {"name": "cell 2, site 127", "atoms_with_no_defect": "In24 Ga12 Zn36 O90", "side_Å": 12.63, "film's_density_g/cm³": 6.06}, "charge": "+1", "hydrogen_is": "a hydroxyl", "atoms_within_4_Å_of_the_defect_or_described_below,_by_their_numbers_in_this_cell,_xyz_in_Å": "H 162: 0.00 0.00 0.00; O 72: -0.64 0.77 0.19; O 148: 0.99 -1.15 -0.25; Zn 46: 0.82 -1.53 1.64; Zn 39: -2.08 0.45 -1.20; O 131: 0.09 0.52 -2.45; In 4: -0.09 1.85 1.98; In 0: 0.08 2.45 -1.38; In 12: 1.98 -0.52 -1.98; O 159: 0.09 -0.06 2.98; O 107: -1.75 -2.44 -1.10; In 18: 0.27 -3.08 -0.92; O 145: -0.38 -3.01 1.48; O 152: 1.96 2.02 2.01; O 101: 2.07 2.43 -1.39; O 130: -0.12 3.49 0.62; O 127: -2.04 2.50 -1.45; Zn 65: 2.99 0.35 2.18; O 119: 2.59 -1.52 2.26; O 111: -2.80 -1.24 2.20; O 149: -3.71 0.74 -0.22; In 22: -2.45 -2.79 0.90; Ga 32: -1.41 -1.11 3.42; Zn 71: -2.11 3.34 0.37", "O": "atom 72", "is": "a hydroxyl's O", "neighbours_(and_how_many_O_each_metal_has)": "Zn at 2.03 Å (4 O), In at 2.16 Å (5 O), In at 2.41 Å (6 O); H at 1.019 Å", "from_the_defect_Å": 1.02, "in_the_perfect_film": "Zn at 2.06 Å (6 O), In at 2.10 Å (5 O), Zn at 2.11 Å (5 O), In at 2.37 Å (6 O)", "moved_from_there_Å": 0.32, "initial-state_shift_in_r²SCAN_eV": 0.4, "of_which_the_change_from_the_perfect_film_eV": 0.85, "absorption_in_the_perfect_film": {"cross-section_in_Mb_at_every_0.5_eV_from_528_eV": {"r²SCAN, whole hole": "0.00 0.00 0.00 0.01 0.03 0.09 0.22 0.36 0.45 0.55 0.70 0.83 0.89 0.88 0.86 0.82 0.77 0.74 0.71 0.69 0.61 0.55 0.54 0.60 0.64 0.63 0.55 0.49 0.45 0.41 0.39 0.38 0.33 0.28 0.25 0.27 0.29 0.29 0.30 0.32 0.33", "r²SCAN, half a hole": "0.00 0.00 0.01 0.02 0.07 0.16 0.28 0.40 0.51 0.62 0.72 0.80 0.87 0.92 0.92 0.91 0.93 0.93 0.94 0.86 0.72 0.65 0.68 0.76 0.82 0.80 0.70 0.62 0.57 0.55 0.52 0.46 0.37 0.32 0.32 0.33 0.33 0.33 0.35 0.36 0.37", "LAK, whole hole": "0.00 0.00 0.00 0.01 0.04 0.11 0.24 0.36 0.43 0.53 0.69 0.83 0.89 0.87 0.84 0.80 0.75 0.71 0.67 0.65 0.58 0.53 0.52 0.57 0.63 0.61 0.52 0.47 0.44 0.40 0.39 0.37 0.33 0.28 0.26 0.27 0.28 0.29 0.30 0.32 0.32"}, "peaks_in_eV_(and_Mb)": {"r²SCAN, whole hole": "534.1 (0.89), 540.1 (0.65)", "r²SCAN, half a hole": "536.8 (0.94), 540.2 (0.83)", "LAK, whole hole": "534.0 (0.89), 540.1 (0.63)"}, "edge_eV": {"r²SCAN, whole hole": 531.11, "r²SCAN, half a hole": 530.88, "LAK, whole hole": 531.03}, "mean_energy_eV": {"r²SCAN, whole hole": 538.15, "r²SCAN, half a hole": 538.3, "LAK, whole hole": 538.14}}, "absorption_with_the_defect": {"cross-section_in_Mb_at_every_0.5_eV_from_528_eV": {"r²SCAN, whole hole": "0.00 0.00 0.00 0.00 0.00 0.00 0.01 0.03 0.10 0.21 0.31 0.37 0.47 0.66 0.83 0.74 0.59 0.59 0.60 0.62 0.65 0.71 0.97 1.25 1.48 1.48 1.13 0.83 0.62 0.49 0.40 0.33 0.31 0.31 0.34 0.33 0.32 0.32 0.33 0.33 0.35", "r²SCAN, half a hole": "0.00 0.00 0.00 0.00 0.00 0.01 0.02 0.07 0.15 0.25 0.33 0.39 0.48 0.63 0.75 0.69 0.64 0.64 0.64 0.64 0.60 0.65 0.72 0.71 0.78 1.04 1.44 1.77 1.60 1.04 0.66 0.51 0.46 0.47 0.47 0.43 0.40 0.39 0.37 0.38 0.40", "LAK, whole hole": "0.00 0.00 0.00 0.00 0.00 0.00 0.01 0.04 0.10 0.20 0.30 0.35 0.45 0.65 0.83 0.75 0.59 0.58 0.59 0.61 0.66 0.70 0.94 1.25 1.45 1.42 1.07 0.81 0.64 0.49 0.40 0.33 0.30 0.30 0.33 0.34 0.33 0.32 0.33 0.33 0.35"}, "peaks_in_eV_(and_Mb)": {"r²SCAN, whole hole": "535.1 (0.83), 540.2 (1.54)", "r²SCAN, half a hole": "535.0 (0.75), 541.6 (1.79)", "LAK, whole hole": "535.1 (0.83), 540.2 (1.49)"}, "edge_eV": {"r²SCAN, whole hole": 532.68, "r²SCAN, half a hole": 532.51, "LAK, whole hole": 532.73}, "mean_energy_eV": {"r²SCAN, whole hole": 539.55, "r²SCAN, half a hole": 540.07, "LAK, whole hole": 539.57}}, "change_from_the_perfect_film_eV": {"edge": {"r²SCAN, whole hole": 1.57, "r²SCAN, half a hole": 1.63, "LAK, whole hole": 1.7}, "mean energy": {"r²SCAN, whole hole": 1.4, "r²SCAN, half a hole": 1.77, "LAK, whole hole": 1.43}}, "run_times": ["r²SCAN ground state, with core levels and field gradients, in VASP, 2 runs (162 to 163 atoms): 490 to 1,687 s each on 16 vCPUs (AMD EPYC, Intel Xeon).", "r²SCAN single point with a core hole, and its absorption at that density, in VASP, 2 runs (162 to 163 atoms): 1,577 to 1,809 s each on 16 vCPUs (AMD EPYC, Intel Xeon).", "r²SCAN single point with half a core hole, and its absorption at that density, in VASP, 2 runs (162 to 163 atoms): 1,237 to 1,716 s each on 16 vCPUs (AMD EPYC).", "LAK single point with a core hole, and its absorption at that density, in VASP, 2 runs (162 to 163 atoms): 1,760 to 1,949 s each on 16 vCPUs (AMD EPYC, Intel Xeon).", "LAK ground state, with core levels and field gradients, in VASP, 2 runs (162 to 163 atoms): 448 to 698 s each on 16 vCPUs (AMD EPYC, Intel Xeon)."]}